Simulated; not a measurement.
{"formula": "Nb2Ge", "space_group": "P4/nmm", "property": "relaxed structure and formation energy", "method": {"name": "r²SCAN", "program": "dft", "known_error": "On alloys and other crystals with few anions or none in our tests, it missed measured formation enthalpies by 0.05 eV per atom and volumes by 1.5% on average. Its competing phases and elements may have used any of our builds. Put on one zero, their energies agreed within 0.13 meV per atom in nine of ten, but about one magnetic run in fifty ended in another state."}, "notes": ["A learned potential took the relaxation's first steps, and DFT finished it. No distortion of lower symmetry was looked for, except any that an order of spins or orbitals brings, so the crystal may be unstable against one.", "The hull is built from a list of measured and predicted phases of these elements, in the same method. Most of those were relaxed by a learned potential and then loosely by DFT, which in a few left the potential's cell as it was.", "In our tests the cohesive energies of 22 transition metals missed by 0.4 eV per atom on average, and a compound carries its elements' errors in proportion.", "The states at the Fermi level are averaged over about 0.1 eV.", "A label such as Nb1 counts that element's sites, in the structure's order.", "The formation energy is relative to bcc Nb and diamond Ge."], "caution": "Some of these results are doubtful; see the notes after them.", "values": {"formation_energy_eV_per_atom": -0.428, "energy_above_hull_meV_per_atom": 83, "cohesive_energy_eV_per_atom": 6.01, "band_gap_eV": 0.0, "states_at_fermi_level_per_eV_per_atom": 0.52, "unenhanced_sommerfeld_coefficient_mJ_per_K2_per_mol_of_atoms": 1.23, "density_g_per_cm3": 8.32, "volume_Å3_per_atom": 17.2, "magnetic_order": "none", "dimensions_of_bonding": 3, "is_polar": false, "nearest_neighbours_Å": {"Nb–Ge": 2.66, "Nb–Nb": 2.66}, "neighbours": {"Nb1": "8 Nb (4 at 2.66 and 4 at 3.24 Å) and 4 Ge at 2.76 Å [distorted cuboctahedron]", "Nb2": "5 Ge (1 at 2.66 and 4 at 2.73 Å) and 8 Nb (4 at 3.24 and 4 at 3.35 Å)", "Ge": "9 Nb (1 at 2.66, 4 at 2.73 and 4 at 2.76 Å)"}, "shortest_distances_of_other_pairs_Å": {"Ge–Ge": 3.76}, "lowest_mixture_of_other_formulas": [{"formula": "Nb5Ge3", "space_group": "I4/mcm", "share_of_atoms": 0.667, "formation_energy_eV_per_atom": -0.555, "structure_is_from": "Alexandria"}, {"formula": "Nb3Ge", "space_group": "P4_2/n", "share_of_atoms": 0.333, "formation_energy_eV_per_atom": -0.376, "structure_is_from": "the Materials Project"}], "energy_above_that_mixture_meV_per_atom": 68}, "measured": ["Measured on GeNb2 (phase not stated): band gap 0 eV (a metal, no gap)."], "structure": {"origin_choice": 2, "cell": {"a": 3.756, "c": 7.316}, "sites": [["Nb", "2a", 0.75, 0.25, 0], ["Nb", "2c", 0.25, 0.25, 0.3606], ["Ge", "2c", 0.25, 0.25, 0.7242]], "relaxed_in": "r²SCAN", "before_relaxation": {"source": "a calculated one from the Alexandria database", "space_group": "P4/nmm", "origin_choice": 2, "cell": {"a": 3.783, "c": 7.344}, "sites": [["Nb", "2a", 0.75, 0.25, 0], ["Nb", "2c", 0.25, 0.25, 0.3591], ["Ge", "2c", 0.25, 0.25, 0.7229]]}}, "notes_on_the_results": {"notes": ["In a separate calculation of its elastic constants at 0 K, a strain lowered the structure's energy, so it came out mechanically unstable. These values are for it undistorted.", "The crystal lies 83 meV per atom above another structure of this formula, one from Alexandria in space group Pnma. That structure has a formation energy of −0.511 eV per atom and 17.1 Å³ per atom, and is listed with 12 atoms in its primitive cell. On its own mesh of k-points, that structure's gap is zero in r²SCAN.", "No lower state came from starting with parallel or opposed spins. The first, coarse run had moments, which died in the relaxation."]}, "run_times": {"relaxation_and_ground_state": ["The learned potential PET-MAD, first guess at the structure, which DFT may not use (6 atoms): 15 s on 4 vCPUs (AMD EPYC).", "r²SCAN single point, 12 runs: from 8 s (6 atoms, 294 k-points, light settings) to 42 s (12 atoms, 150 k-points, spin-polarised, light settings) on 4 vCPUs (Intel Xeon), summing to 3.5 min.", "r²SCAN single point (12 atoms, 150 k-points, spin-polarised, light settings): 12 s on 16 vCPUs (Intel Xeon).", "r²SCAN relaxation, 2 runs (6 atoms, 384 k-points, spin-polarised, 5 steps): 5 to 13 s each on 16 vCPUs.", "r²SCAN single point with band energies (6 atoms, 432 k-points, bands at 205 k-points): 24 s on 4 vCPUs (Intel Xeon).", "Together these used 25 vCPU-minutes."]}}